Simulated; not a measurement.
{"material": "A free film of polar orthorhombic (Pca2₁) ZrO2 with (111) faces, 6 layers of cations thick, at its crystal's own lattice, with 1 × (OH⁻ added on the polarisation's positive face and H⁺ added on its negative one) in the cell, doped with 1 × (1 Ge for Zr) in the cell", "series": ["A free film of ZrO2, 6 layers of cations thick, with 4 in each, at its crystal's own lattice, doped with 1 × (1 Ge for Zr) in the cell. What changes is the phase and its face.", "A free film of a compound in the phase polar orthorhombic (Pca2₁) with (111) faces, 6 layers of cations thick, at its crystal's own lattice, with 1 × (OH⁻ added on the polarisation's positive face and H⁺ added on its negative one) in the cell, doped with 1 × (1 Ge for the host's cation) in the cell. What changes is the compound.", "A free film of polar orthorhombic (Pca2₁) ZrO2 with (111) faces, 6 layers of cations thick, at its crystal's own lattice, with 1 × (OH⁻ added on the polarisation's positive face and H⁺ added on its negative one) in the cell, doped with 1 × (a dopant's neutral group) in the cell. What changes is the dopant."], "method": "Plane-wave PAW DFT in VASP 6.6.1, with static nuclei and a 600 eV cutoff, on a neutral periodic film of Zr23GeO49H2 with 14 Å of vacuum and a dipole correction. It was cut from the crystal's r²SCAN+rVV10 structure (indexed on a cell of 5.273, 5.062 and 5.085 Å at 90.0°, 90.0° and 90.0°), with a face of 7.175 × 7.310 Å at 60.8°. Energies are on a 1×2 k-mesh that is shifted off Γ. Levels are on a 2×2 one with Γ, which can miss a band's edge, and so are HSE06's energies, as differences from r²SCAN+rVV10's. One-shot HSE06 is HSE06's energy and levels on r²SCAN+rVV10's orbitals, without self-consistency. There is no vibrational energy, substrate or electrode. The cell has 24 cation sites, 4 in each layer, so the dopants aren't dilute. At each depth the learned potential PET-MAD, with an electrostatic term of ours, searched their sites and surroundings, from the undoped film's r²SCAN+rVV10 structure. The dopants stay in the named layers of cations, or for an anion beside them, and anything that only balances their charge may lie about a layer further. The middle is only 2 layers under a face's, so it isn't the bulk. It is both central layers, which dopants may share, so the sign of the vacuum's step there can depend on which the search took. The faces' water and hydroxyls start as in the undoped film. Their protons may move, and their O may be replaced or taken, but they weren't otherwise searched again. A vacancy is the undoped film's site that ends empty, so one at an adsorbed water's or hydroxyl's place means that this has filled the vacancy in the lattice. r²SCAN+rVV10 relaxed the lowest few, with every atom free and steps from PET-MAD, and the other functionals' values are single points on the lowest that keeps the phase, or failing that the lowest. For the solution energy the undoped film takes up 1 cation of rutile GeO2 and gives off 1 cation of monoclinic ZrO2. By our own mark, a doped film keeps its phase if the bonds of the half of its cations that lie furthest from the dopants are, as vectors, within 0.16 Å of the undoped film's on average.", "known_errors": ["r²SCAN+rVV10's segregation energies, against 4 estimated from annealed surfaces (Y in ZrO2 and Al2O3, Ca in MgO and Mg in Al2O3): 143% off on average (our mark is 50%), and 3 are too large in size; 4 of 4 have the right sign. This missed our marks. Their trends across dopants, and the solution energies, are unchecked.", "The crystals' ionisation energies in HSE06, one-shot or self-consistent, against 9 from photoemission on oxides and GaN: 7% off on average (our mark is 10%), and 3 are too large in size; the changes between them are 71% off (mark 50%), and 24 of 27 go the right way. This missed our marks.", "A search with twice the effort, from another seed, found a lower form, by over 0.05 eV a cell, in 3 of 35 of the dopants' depths that keep their phase. The largest gain was 1.05 eV a cell, or 70% of their mean solution energy.", "With hydrogen on the faces, the levels depend on which of several nearly tied arrangements is lowest. In 33 of our first 94 watered films with several forms, those within 0.1 eV of each other differed by over 0.5 eV in the vacuum's step, and by up to 1.9 eV, or 30% of an ionisation energy.", "In PBEsol, Quantum ESPRESSO's energies for each area differ from VASP's by 1.1% on average, in 82 of our bare films.", "On average over the 319 of our bare ZrO2 films that had both, one-shot HSE06 differs from self-consistent HSE06 by 0.2% in the energy for each area, +0.05 eV (+0.6%) in the ionisation energy and +0.12 eV (+2.4%) in the gap.", "A dopant's own empty level may be further off. One-shot gaps are wider than self-consistent ones by 10% in TiO2, 32% in CeO2, and within 5% of them in our other compounds that had both.", "A doped film often has several nearly tied forms, and which is lowest can change the vacuum's step by 1 eV, or as much as its whole size."], "doubts": ["Some of these results are doubtful; see the notes after them."], "thickness_at_the_crystal's_density_nm": 1.78, "the_polarisation's_positive_face": "bottom", "segregation_energy_eV_per_Ge": {"about": "The film's energy with the dopants there, over that with them in its middle.", "in the top layer": {"r²SCAN+rVV10": -0.516, "r²SCAN": -0.516, "PBEsol": -0.479, "LDA": -0.484, "one-shot HSE06": -0.536, "methods_agree_on_the_sign": "yes"}, "in the bottom layer": {"r²SCAN+rVV10": -0.646, "r²SCAN": -0.585, "PBEsol": -0.626, "LDA": -0.71, "one-shot HSE06": -0.642, "methods_agree_on_the_sign": "yes"}}, "about_the_edges": "Against the vacuum beside each face. The film's own edges are its last filled and first empty levels, wherever in the film they lie.", "the_undoped_film's_own_edges_eV": {"r²SCAN+rVV10": {"top": {"ionisation_energy": 6.09, "electron_affinity": 2.02}, "bottom": {"ionisation_energy": 6.53, "electron_affinity": 2.46}, "gap": 4.08}, "one-shot HSE06": {"top": {"ionisation_energy": 6.86, "electron_affinity": 1.54}, "bottom": {"ionisation_energy": 7.3, "electron_affinity": 1.99}, "gap": 5.31}}, "about_the_sites": "Coordinations are Hoppe's effective ones, with their weighted bond lengths, and charges are Bader's.", "with_the_dopants": {"in the top layer": {"search": "PET-MAD relaxed 352 starts, of which 0 left the phase, and r²SCAN+rVV10 relaxed 3. Of PET-MAD's starts, 4 came from the forms that like dopants or hosts take. The others ended +0.00 and +0.05 eV from this one.", "r²SCAN+rVV10_change_in_the_bonds_far_from_them_A": 0.01, "that_change_in_each_layer_from_the_top_A": [0.45, 0.14, 0.03, 0.01, 0.01, 0.0], "solution_energy_eV_per_Ge": {"r²SCAN+rVV10": 0.631, "r²SCAN": 0.562, "PBEsol": 0.52, "LDA": 0.657, "one-shot HSE06": 0.544, "methods_agree_on_the_sign": "yes"}, "change_from_the_undoped_film_in_the_top's_vacuum_over_the_bottom's_eV": {"r²SCAN+rVV10": 0.21, "r²SCAN": 0.22, "PBEsol": 0.19, "LDA": 0.19}, "the_film's_own_edges_eV": {"r²SCAN+rVV10": {"top": {"ionisation_energy": 6.29, "electron_affinity": 2.41}, "bottom": {"ionisation_energy": 6.52, "electron_affinity": 2.64}, "gap": 3.88}, "one-shot HSE06": {"top": {"ionisation_energy": 7.06, "electron_affinity": 1.97}, "bottom": {"ionisation_energy": 7.29, "electron_affinity": 2.2}, "gap": 5.09}}, "r²SCAN+rVV10_sites": [{"what": "Ge", "depth_under_the_top_layer_A": 0.37, "coordination": 4.8, "bond_A": 1.847, "bader_charge_e": 2.46}]}, "in the middle": {"search": "PET-MAD relaxed 175 starts, of which 0 left the phase, and r²SCAN+rVV10 relaxed 3. Of PET-MAD's starts, 1 came from the forms that like dopants or hosts take. The others ended +0.04 and +0.09 eV from this one.", "r²SCAN+rVV10_change_in_the_bonds_far_from_them_A": 0.02, "that_change_in_each_layer_from_the_top_A": [0.02, 0.09, 0.23, 0.09, 0.03, 0.01], "solution_energy_eV_per_Ge": {"r²SCAN+rVV10": 1.147, "r²SCAN": 1.078, "PBEsol": 0.999, "LDA": 1.14, "one-shot HSE06": 1.08, "methods_agree_on_the_sign": "yes"}, "change_from_the_undoped_film_in_the_top's_vacuum_over_the_bottom's_eV": {"r²SCAN+rVV10": -0.31, "r²SCAN": -0.31, "PBEsol": -0.29, "LDA": -0.3}, "the_film's_own_edges_eV": {"r²SCAN+rVV10": {"top": {"ionisation_energy": 5.79, "electron_affinity": 2.0}, "bottom": {"ionisation_energy": 6.55, "electron_affinity": 2.75}, "gap": 3.79}, "one-shot HSE06": {"top": {"ionisation_energy": 6.56, "electron_affinity": 1.56}, "bottom": {"ionisation_energy": 7.31, "electron_affinity": 2.31}, "gap": 5.0}}, "r²SCAN+rVV10_sites": [{"what": "Ge", "depth_under_the_top_layer_A": 5.68, "coordination": 5.4, "bond_A": 1.918, "bader_charge_e": 2.48}]}, "in the bottom layer": {"search": "PET-MAD relaxed 352 starts, of which 0 left the phase, and r²SCAN+rVV10 relaxed 3. Of PET-MAD's starts, 4 came from the forms that like dopants or hosts take. The others ended +0.01 and +0.02 eV from this one.", "r²SCAN+rVV10_change_in_the_bonds_far_from_them_A": 0.01, "that_change_in_each_layer_from_the_top_A": [0.0, 0.0, 0.01, 0.05, 0.13, 0.38], "solution_energy_eV_per_Ge": {"r²SCAN+rVV10": 0.502, "r²SCAN": 0.492, "PBEsol": 0.373, "LDA": 0.431, "one-shot HSE06": 0.438, "methods_agree_on_the_sign": "yes"}, "change_from_the_undoped_film_in_the_top's_vacuum_over_the_bottom's_eV": {"r²SCAN+rVV10": 0.29, "r²SCAN": 0.29, "PBEsol": 0.26, "LDA": 0.26}, "the_film's_own_edges_eV": {"r²SCAN+rVV10": {"top": {"ionisation_energy": 6.31, "electron_affinity": 2.25}, "bottom": {"ionisation_energy": 6.47, "electron_affinity": 2.41}, "gap": 4.06}, "one-shot HSE06": {"top": {"ionisation_energy": 7.06, "electron_affinity": 1.82}, "bottom": {"ionisation_energy": 7.21, "electron_affinity": 1.98}, "gap": 5.24}}, "r²SCAN+rVV10_sites": [{"what": "Ge", "depth_under_the_top_layer_A": 14.55, "coordination": 4.8, "bond_A": 1.856, "bader_charge_e": 2.45}]}}, "r²SCAN+rVV10_structure_with_the_dopants_in_the_bottom_layer": {"cell_A": [[7.175, 0.0, 0.0], [3.572, 6.378, 0.0], [0.0, 0.0, 32.7]], "fractional_positions": {"H": "0.6394 0.6099 0.7865; 0.3571 0.8911 0.2135", "O": "0.5926 0.5641 0.7631; 0.0831 0.2688 0.7512; 0.6535 0.1666 0.7441; 0.1374 0.6417 0.7435; 0.4894 0.9424 0.7302; 0.0144 0.9901 0.7056; 0.4769 0.4916 0.6955; 0.8552 0.5748 0.6943; 0.2781 0.2569 0.6702; 0.7444 0.9524 0.6603; 0.3321 0.8508 0.6568; 0.8188 0.2984 0.6536; 0.1479 0.6431 0.6374; 0.6747 0.6669 0.6150; 0.1396 0.1692 0.6055; 0.5223 0.2564 0.6030; 0.9302 0.9407 0.5788; 0.3960 0.6470 0.5707; 0.9933 0.5336 0.5668; 0.4794 0.9837 0.5624; 0.8064 0.3272 0.5476; 0.3362 0.3507 0.5244; 0.7987 0.8480 0.5140; 0.1752 0.9457 0.5125; 0.5855 0.6205 0.4887; 0.0502 0.3385 0.4807; 0.6576 0.2148 0.4763; 0.1397 0.6685 0.4717; 0.4658 0.0130 0.4580; 0.9978 0.0388 0.4334; 0.4595 0.5274 0.4228; 0.8187 0.6365 0.4214; 0.2306 0.3050 0.4000; 0.7048 0.0346 0.3915; 0.3252 0.8970 0.3880; 0.7987 0.3540 0.3793; 0.1088 0.7030 0.3738; 0.6551 0.7325 0.3411; 0.4474 0.3377 0.3323; 0.1169 0.2232 0.3320; 0.2754 0.7878 0.3130; 0.8562 0.0135 0.3122; 0.4479 0.0454 0.2925; 0.9851 0.5616 0.2922; 0.6575 0.4659 0.2820; 0.0453 0.1359 0.2519; 0.3113 0.3625 0.2473; 0.7870 0.9125 0.2429; 0.3980 0.7756 0.2322", "Zr": "0.3242 0.3051 0.7285; 0.3305 0.7786 0.7215; 0.8185 0.3211 0.7211; 0.8176 0.8511 0.7197; 0.0092 0.9823 0.6361; 0.9935 0.4722 0.6349; 0.4895 0.5186 0.6312; 0.4759 0.0108 0.6273; 0.6695 0.6612 0.5460; 0.6584 0.1507 0.5426; 0.1457 0.2072 0.5404; 0.1364 0.6937 0.5374; 0.3297 0.3454 0.4560; 0.3206 0.8335 0.4528; 0.8103 0.8898 0.4497; 0.7966 0.3770 0.4458; 0.9990 0.0242 0.3651; 0.9743 0.5237 0.3624; 0.4632 0.5802 0.3590; 0.4551 0.0667 0.3590; 0.6515 0.7397 0.2756; 0.6103 0.2250 0.2737; 0.0940 0.8383 0.2654", "Ge": "0.1578 0.2752 0.2776"}}, "notes_on_the_results": {"doubts": ["With the host's own atoms put back, the film with the dopants in the top layer relaxes in PET-MAD to 0.57 eV over the undoped film, so its values probably include a lasting rearrangement of the host or its protons."]}, "run_times": ["a crystal's r²SCAN+rVV10 relaxation in VASP, with steps from PET-MAD, 2 runs (12 atoms): 274 to 1,361 s each on 16 vCPUs (AMD EPYC).", "a search of the faces with the learned potential PET-MAD, 4 runs (72 to 75 atoms): 209 to 513 s each on 16 vCPUs (AMD EPYC, Intel Xeon).", "a film's r²SCAN+rVV10 relaxation in VASP, with steps from PET-MAD, 16 runs (75 atoms): 733 to 2,532 s each on 16 vCPUs (AMD EPYC).", "a search of the dopants' sites with the learned potential PET-MAD, 10 runs (75 atoms): 151 to 284 s each on 32 vCPUs (AMD EPYC, Intel Xeon).", "a search of the dopants' sites with the learned potential PET-MAD, 3 runs (75 atoms): 32 to 95 s each on 8 vCPUs (Intel Xeon).", "a film's single points in VASP, in r²SCAN+rVV10, r²SCAN, PBEsol and the LDA, with Bader's charges by critic2, 4 runs (75 atoms): 1,782 to 2,469 s each on 16 vCPUs (AMD EPYC).", "a film's one-shot HSE06 single point in VASP, after one in r²SCAN+rVV10, 4 runs (75 atoms): 1,420 to 3,481 s each on 32 vCPUs (AMD EPYC, Intel Xeon).", "a crystal's single points in VASP, in r²SCAN+rVV10, r²SCAN, PBEsol and the LDA, with Bader's charges by critic2, 2 runs (6 to 12 atoms): 209 to 253 s each on 8 vCPUs (AMD EPYC, Intel Xeon).", "a crystal's one-shot HSE06 single point in VASP, after one in r²SCAN+rVV10, 3 runs (6 to 12 atoms): 197 to 297 s each on 8 vCPUs (AMD EPYC).", "a crystal's r²SCAN+rVV10 relaxation in VASP, with steps from PET-MAD (6 atoms): 334 s on 8 vCPUs (AMD EPYC).", "a crystal's single points in VASP, in r²SCAN+rVV10, r²SCAN, PBEsol and the LDA, with Bader's charges by critic2 (12 atoms): 179 s on 16 vCPUs (AMD EPYC)."]}